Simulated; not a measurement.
{"property": "formation energy and charge levels of a defect in a 2D semiconductor or insulator", "host": "monolayer WSe₂ (2H)", "formula": "WSe2", "defect": "vanadium (V) on a site of W", "symbol": "V_W", "series": ["Atoms on a site of W, in monolayer WSe₂, with what is put in changing", "Monolayers with V on the site of a cation, with the host changing", "V_W in monolayer WSe₂, with the biaxial strain changing"], "method": "Plane-wave PAW DFT in our DFT code, on a free-standing monolayer that repeats only in its plane, with no symmetry and no vibrations. r²SCAN+rVV10 made 66 rough relaxations in a cell of 48 sites at one k-point, from different sites, remade bonds, random moves and net spins, and from the lowest neutral shapes among 120 relaxations in the learned potential PET-MAD and in another. r²SCAN+rVV10 relaxed the lowest few at each charge in the main cell of 108 sites at Γ, and HSE06, which has no dispersion here, relaxed the lowest few of those, and each charge's shape at the next. r²SCAN+rVV10 also tried HSE06's lowest. rev-vdW-DF2 relaxed only r²SCAN+rVV10's lowest, or failing that HSE06's. Each of these three functionals has its own lattice, which is held. Forces were brought under 0.025 eV/Å. The charges from −2 to +2 were tried. The screened hybrid is a single point on HSE06's structure. It is r²SCAN with a share of exact exchange that follows the sheet's calculated screening, from 6% at short range to 100% at long range. Spin–orbit coupling is only in the values that name it, which are single points with any moment along the normal. Each listed charge's lowest state in the main cell was tested by our DFT code's search for lower electronic states. A charged cell is corrected to a lone defect by our own form of the dielectric-slab correction (after Komsa and others, Phys. Rev. X 4, 031044), with r²SCAN+rVV10's static polarisabilities and the far atoms' potentials. The large cell has 243 sites.", "lab_check_and_known_error": "This kind missed its lab check for levels, sites and ionisation energies, and passed it for the type of doping. The levels were measured by tunnelling in Mo and W dichalcogenides on substrates, while these sheets are free, and are themselves uncertain by 0.1 to 0.35 eV. With spin–orbit shifts added, HSE06's one-electron levels missed 21 measured depths by 0.30 eV on average (14% of the gap, against a mark of 10%), mostly by being shallower, and ordered 87% of clearly different pairs rightly. Its charge transition levels missed 12 by 0.29 eV (15%), the screened hybrid's by 0.27 (14%), and both ordered only 55% rightly. HSE06 had the measured type of doping in 24 of 26 cases, and the site, shape or spin in 10 of 14, some of them measured on thicker crystals, and two hosts' ionisation energies missed by 3% on average. Before doubtful measurements were set aside those were 25 of 29, 10 of 15 and, for three hosts, 6%. No formation energy was checked against a measurement. In r²SCAN+rVV10, and mostly in Mo and W dichalcogenides, a cell about twice as large moved formation energies and levels by 0.02 eV on average (under 1% of the mean energy or gap), though a shallow carrier's can move by 0.2. In that functional VASP repeated 49 formation energies to 0.02 eV on average (0.7% of their mean size), and 99 levels to under 0.01 eV (0.3% of the gap). In 59 cases from across this kind, a search with three times the starts found an HSE06 state that was over 0.1 eV lower (4% of a typical gap) at 10 of 195 charges, by up to 0.85 eV, though at none in a Mo or W dichalcogenide.", "definitions": "A defect counts as named while its guests stay near their sites and no other atom leaves its own by most of a bond. Other defects of the same atoms, such as swaps, weren't searched in full. Charge transition levels are thermodynamic, between the lowest shapes and spins found at each charge, and include the weakly screened energy of charging a sheet in vacuum. Of the band gaps, only the screened hybrid's and G₀W₀'s have that energy too, so a level just beyond another method's edge (a negative depth) can be inside a free sheet's gap. The screened hybrid's depths can be a few tenths of an eV too large, as its gap is mostly wider than G₀W₀'s and lacks spin–orbit coupling. A substrate or a dielectric would narrow the gap, and make donors and acceptors shallower. A carrier spreads over the cell if its mean weight on the outer half of the atoms is over 60% of that on all. A charge that is only such a carrier isn't counted, and a method that doesn't hold a charge has no value for its levels. A defect that is positive at mid-gap acts as a donor, and one that is negative as an acceptor, while a neutral one may still be a deep trap. There two charges are given where a level lies within 0.1 eV, and a neutral defect's spread carrier counts as given up. The screening length is 2π times the in-plane polarisability. One-electron levels are Kohn–Sham eigenvalues above that method's valence band, aligned by the far atoms with no charge correction. They're among the ten bands on either side of the last filled one, less those that spread over the cell. Without spin or spin–orbit coupling each holds two electrons. HSE06's solid reservoirs have r²SCAN+rVV10's cells, which are scaled to its own minimum unless they hold layers, chains or molecules. In a limit that is rich in one of the host's elements, the monolayer sets the other's, and no further compound is considered. A method in which the monolayer is unstable against its elements has no such limits. Heights count from the bent sheet, and nearest atoms are in Å from the defect's middle, with z along the normal. Moments are Hirshfeld's. A small v is a vacancy.", "notes": ["HSE06 suits metals poorly, so its formation energies that rest on metallic vanadium are less sure, though the levels don't rest on that. In HSE06, r²SCAN+rVV10 and rev-vdW-DF2 that metal has a cohesion of about 3.5, 4.9 and 5.6 eV an atom.", "At the charge +2, HSE06 didn't hold a further hole at the defect.", "At the charge -2, r²SCAN+rVV10 didn't hold a further electron at the defect.", "In the screened hybrid the charge +1 is stable over less than 0.15 eV, which is within the method's error."], "host_values": {"lattice_constants_Å": {"HSE06": [3.287], "r²SCAN+rVV10": [3.299], "rev-vdW-DF2": [3.304]}, "bonds_in_HSE06_Å": {"W–Se": [2.52]}, "band_gap_eV": {"HSE06": 2.08, "screened hybrid": 2.58, "r²SCAN+rVV10": 1.7, "rev-vdW-DF2": 1.6, "r²SCAN+rVV10 with spin–orbit coupling": 1.41, "G₀W₀ from r²SCAN, on HSE06's structure": 2.35}, "valence_band_from_the_vacuum_eV": {"HSE06": -5.47, "screened hybrid": -5.77, "r²SCAN+rVV10": -5.34, "rev-vdW-DF2": -5.31, "r²SCAN+rVV10 with spin–orbit coupling": -5.09}, "static_screening_length_in_r²SCAN+rVV10_Å": 44.1, "formation_energy_eV_per_formula_unit": {"HSE06": -1.94, "r²SCAN+rVV10": -1.62, "rev-vdW-DF2": -1.48}}, "formation_energy_when_neutral_eV": {"from non-magnetic bcc V and bcc W": {"HSE06": -0.21, "r²SCAN+rVV10": -0.3, "rev-vdW-DF2": -0.22, "r²SCAN+rVV10 in the large cell": -0.26}, "on the two limits": "They are lower bounds, since a guest's own compounds with the host's elements may form first, which can raise them by several eV.", "W-rich, with V from non-magnetic bcc V": {"HSE06": -0.21, "r²SCAN+rVV10": -0.3, "rev-vdW-DF2": -0.22}, "Se-rich, with V from non-magnetic bcc V": {"HSE06": -2.15, "r²SCAN+rVV10": -1.92, "rev-vdW-DF2": -1.7}}, "charge_with_the_Fermi_level_at_mid_gap": {"HSE06": "-1", "screened hybrid": "-1", "r²SCAN+rVV10": "-1", "rev-vdW-DF2": "-1"}, "charges_stable_within_the_gap": {"HSE06": [0, -1], "screened hybrid": [1, 0, -1]}, "charge_transition_levels": [{"transition": "(+1/0)", "from_the_vacuum_eV": {"HSE06": -5.62, "screened hybrid": -5.65, "r²SCAN+rVV10": -5.6, "r²SCAN+rVV10 in the large cell": -5.58}, "above_the_valence_band_eV": {"HSE06": -0.15, "screened hybrid": 0.12, "r²SCAN+rVV10": -0.25, "r²SCAN+rVV10 in the large cell": -0.24}, "below_the_conduction_band_eV": {"HSE06": 2.22, "screened hybrid": 2.46, "r²SCAN+rVV10": 1.96, "r²SCAN+rVV10 in the large cell": 1.94}}, {"transition": "(0/-1)", "caution": "Some of these results are doubtful; see the notes after them.", "from_the_vacuum_eV": {"HSE06": -4.83, "screened hybrid": -4.87, "r²SCAN+rVV10": -4.85, "rev-vdW-DF2": -4.85, "r²SCAN+rVV10 with spin–orbit coupling": -4.69, "r²SCAN+rVV10 in the large cell": -4.88}, "above_the_valence_band_eV": {"HSE06": 0.64, "screened hybrid": 0.9, "r²SCAN+rVV10": 0.5, "rev-vdW-DF2": 0.46, "r²SCAN+rVV10 with spin–orbit coupling": 0.4, "r²SCAN+rVV10 in the large cell": 0.46}, "below_the_conduction_band_eV": {"HSE06": 1.43, "screened hybrid": 1.68, "r²SCAN+rVV10": 1.2, "rev-vdW-DF2": 1.14, "r²SCAN+rVV10 with spin–orbit coupling": 1.01, "r²SCAN+rVV10 in the large cell": 1.24}, "notes_on_the_results": {"caution": ["In r²SCAN+rVV10 with spin–orbit coupling a carrier spreads over the cell, unlike in HSE06."]}}], "agreement_of_the_methods": "HSE06, r²SCAN+rVV10 and rev-vdW-DF2 agree on the sign of the formation energy from the elements, and span 0.09 eV, or 30% of the largest. HSE06, screened hybrid, r²SCAN+rVV10 and rev-vdW-DF2 agree on its charge at mid-gap. From the vacuum, the 3 functionals' (+1/0) levels span 0.05 eV, or 2% of HSE06's gap. From the vacuum, the 4 functionals' (0/-1) levels span 0.04 eV, or 2% of HSE06's gap.", "states": [{"charge": 1, "method": "HSE06", "net_spin_μB": 2, "structure": "One V lies on a site of W, with 6 Se at 2.48 (×4) and 2.52 (×2) Å and 6 W at 3.26 (×2), 3.33 (×2) and 3.39 (×2) Å.", "largest_moments_μB": ["V 1.26", "W 0.16", "W 0.16", "W 0.16", "W 0.16", "W -0.08", "W -0.08"], "Bader_charges_e": ["V +1.30"], "one_electron_levels_in_the_gap_eV": {"HSE06": ["1.45: up, empty, 47% on W, 28% on V, 25% on Se", "1.76: up, empty, 36% on W, 35% on V, 29% on Se", "1.98: up, empty, 36% on W, 33% on V, 31% on Se", "0.40: down, empty, 61% on W, 30% on Se, 9% on V", "0.47: down, empty, 55% on W, 33% on Se, 12% on V"]}, "charge_correction_eV": 0.71, "nearest_atoms": ["V 0.00 0.00 0.00", "Se 1.64 -0.90 1.63", "Se 1.64 -0.91 -1.63", "Se -1.64 -0.90 1.63", "Se -1.64 -0.90 -1.63", "Se 0.00 1.94 1.60", "Se 0.00 1.94 -1.61", "W 1.63 -2.82 0.00", "W -1.64 -2.82 0.00", "W 3.33 0.01 0.00", "W -3.33 0.01 0.00", "W -1.65 2.96 0.00", "W 1.65 2.96 0.00"]}, {"charge": 0, "method": "HSE06", "net_spin_μB": 1, "structure": "One V lies 0.05 Å sideways from a site of W, with 6 Se at 2.45 (×2) and 2.50 (×4) Å and 6 W at 3.24 (×2), 3.31 (×2) and 3.38 (×2) Å.", "largest_moments_μB": ["V 0.92", "W 0.19", "W 0.19", "W -0.09", "W -0.09", "W -0.06", "W -0.06"], "Bader_charges_e": ["V +1.30"], "one_electron_levels_in_the_gap_eV": {"HSE06": ["1.73: up, empty, 46% on W, 31% on V, 23% on Se", "0.00: down, filled, 61% on W, 30% on Se, 8% on V", "0.57: down, empty, 56% on W, 32% on Se, 12% on V"], "r²SCAN+rVV10 with spin–orbit coupling": []}, "nearest_atoms": ["V 0.00 0.00 0.00", "Se 1.57 -0.91 1.64", "Se 1.57 -0.91 -1.65", "Se -0.04 1.90 1.61", "Se -1.67 -0.92 1.61", "Se -0.04 1.90 -1.62", "Se -1.67 -0.92 -1.61", "W 1.59 -2.82 0.00", "W 3.24 0.04 0.00", "W 1.62 2.88 0.00", "W -1.69 -2.84 0.00", "W -3.37 -0.01 0.00", "W -1.68 2.93 0.00"]}, {"charge": -1, "method": "HSE06", "net_spin_μB": 0, "structure": "One V lies on a site of W, with 6 Se at 2.47 Å and 6 W at 3.29 Å.", "Bader_charges_e": ["V +1.30"], "one_electron_levels_in_the_gap_eV": {"HSE06": ["0.13: filled, 65% on W, 27% on Se, 8% on V"], "r²SCAN+rVV10 with spin–orbit coupling": []}, "charge_correction_eV": 0.76, "nearest_atoms": ["V 0.00 0.00 0.00", "Se -1.61 -0.93 1.62", "Se 0.00 1.85 1.62", "Se 0.00 1.85 -1.63", "Se -1.60 -0.93 -1.63", "Se 1.61 -0.93 1.63", "Se 1.61 -0.93 -1.63", "W 1.65 2.85 0.00", "W -1.65 2.85 0.00", "W 1.64 -2.85 0.00", "W -3.29 0.00 -0.01", "W -1.64 -2.85 0.00", "W 3.29 0.00 0.00"]}], "run_times": ["r²SCAN+rVV10 single point in our DFT code (48 atoms): 18 s on 4 vCPUs (AMD EPYC).", "r²SCAN+rVV10 rough relaxations of the search, up to eight in turn, in our DFT code, 16 runs (48 atoms): 49 to 3,319 s each on 4 vCPUs (AMD EPYC, Intel Xeon).", "relaxations with a learned potential, and not DFT (48 atoms): 8 s on one shared H100.", "relaxations with the learned potential PET-MAD, and not DFT (48 atoms): 95 s on 16 vCPUs (AMD EPYC).", "r²SCAN+rVV10 single point in our DFT code, 5 runs (108 atoms): 36 to 69 s each on 16 vCPUs (AMD EPYC).", "r²SCAN+rVV10 relaxation in our DFT code, 7 runs (108 atoms): 52 to 510 s each on 16 vCPUs (AMD EPYC, Intel Xeon).", "HSE06 single point in our DFT code (108 atoms): 14 s on one H200.", "HSE06 relaxation in our DFT code, 3 runs (108 atoms): 18 to 22 s each on one H200.", "HSE06 relaxation in our DFT code (108 atoms): 634 s on 16 vCPUs (AMD EPYC).", "HSE06 search for a lower electronic state in our DFT code, 3 runs (108 atoms): 47 to 89 s each on one H200.", "r²SCAN+rVV10 search for a lower electronic state in our DFT code, 4 runs (108 atoms): 234 to 1,819 s each on 16 vCPUs (AMD EPYC, Intel Xeon).", "screened hybrid single point in our DFT code (108 atoms): 24 s on one H100.", "screened hybrid single point with a search for a lower electronic state in our DFT code, 3 runs (108 atoms): 52 to 115 s each on one H200.", "rev-vdW-DF2 single point in our DFT code (108 atoms): 27 s on 16 vCPUs (AMD EPYC).", "rev-vdW-DF2 relaxation with a search for a lower electronic state in our DFT code, 3 runs (108 atoms): 38 to 167 s each on 16 vCPUs (AMD EPYC).", "r²SCAN+rVV10 spin–orbit single point in our DFT code (108 atoms): 14 s on one H100.", "r²SCAN+rVV10 spin–orbit single point with a search for a lower electronic state in our DFT code, 3 runs (108 atoms): 28 to 41 s each on one H200.", "r²SCAN+rVV10 single point in our DFT code (243 atoms): 13 s on one H200.", "r²SCAN+rVV10 relaxation in our DFT code (243 atoms): 37 s on one H100.", "r²SCAN+rVV10 relaxation in our DFT code, 2 runs (243 atoms): 18 to 30 s each on one H200."]}